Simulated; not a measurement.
{"formula": "ReP3", "space_group": "Pnma", "property": "Seebeck coefficient against doping and temperature", "of": {"carriers": "electrons"}, "method": {"name": "Boltzmann equation at a constant relaxation time, on HSE06's bands with spin–orbit coupling", "program": "The DFT code and BoltzTraP2 26.3.1", "known_error": "In our tests on five undoped semimetals at 300 K, it had the wrong sign in two, and missed the measured coefficients by 8 to 79 μV/K, while it gave another, Fe₂VAl, a false gap of about 1 eV. In later tests with the DFT code on ScAs and WSi₂, whose bands overlap by over 1 eV, it had the right signs, and missed their small coefficients by up to 7 μV/K. In our tests on 16 doped crystals with gaps under 1 eV in r²SCAN, it missed 66 measured coefficients by 20 μV/K in the median, and nine in ten by under 70. Our tests had bands that were fitted to HSE06's levels at fewer k-points. Our checks add no k-points between the lines that a note describes, so a value can occasionally be off by several times what they show, above all where many bands cross near an edge, as in a supercell."}, "notes": ["Each mass is that of one parabolic band with as many electrons and the same conductivity or Seebeck coefficient. Those are of the electrons alone, and count the undoped crystal's own among them.", "The values without an axis are for grains of all orientations side by side.", "While one sign of carrier conducts, the coefficient depends on how the relaxation time changes with energy, and not on its length. The second set of values has scattering in proportion to the density of states, which in doped crystals missed measurements by more, nearly always falling short, and sometimes had the wrong sign.", "Doping only moves the Fermi level in the static crystal's bands, which is crude at 10²¹ per cm³. Phonon drag and polarons are left out, and whether the crystal can be so doped or so heated isn't calculated.", "The remaining notes are on the crystal's structure and ground state.", "The ground state's two gaps alone don't show whether spin–orbit coupling has inverted the bands.", "With spin–orbit coupling a gap in r²SCAN is usually too narrow, unless the bands are inverted, so it needn't be nearer the real one than the gap without."], "caution": "Some of these results are doubtful; see the notes after them.", "structure": {"cell": {"a": 15.386, "b": 3.147, "c": 5.13}, "sites": [["Re", "4c", 0.1502, 0.25, 0.1505], ["P", "4c", 0.0129, 0.25, 0.3536], ["P", "4c", 0.2934, 0.25, 0.9789], ["P", "4c", 0.3821, 0.25, 0.323]], "relaxed_in": "r²SCAN", "starting_structure": "a calculated one from the Materials Project"}, "values": {"net_doping_per_cm3": [1e+18, 1e+19, 1e+20, 1e+21], "seebeck_coefficient_microvolt_per_K": {"300 K": [-424, -234, -106, -67], "600 K": [-244, -378, -223, -121], "900 K": [-58, -219, -300, -162]}, "seebeck_coefficient_with_scattering_by_density_of_states_microvolt_per_K": {"300 K": [-362, -171, -18, -15], "600 K": [-62, -255, -91, -24], "900 K": [69, -39, -150, -53]}, "seebeck_coefficient_by_axis_microvolt_per_K": {"a": {"300 K": [-414, -223, -85, -15], "600 K": [-248, -333, -168, -48], "900 K": [-54, -184, -224, -80]}, "b": {"300 K": [-471, -283, -173, -106], "600 K": [-295, -491, -326, -168], "900 K": [-142, -320, -387, -207]}, "c": {"300 K": [-434, -244, -113, -70], "600 K": [-205, -386, -231, -120], "900 K": [4, -172, -300, -156]}}, "conductivity_over_relaxation_time_1e18_per_ohm_m_s": {"300 K": [0.058, 0.56, 4.2, 23], "600 K": [0.082, 0.39, 3.3, 23], "900 K": [0.51, 0.58, 2.7, 22]}, "conductivity_over_relaxation_time_by_axis_1e18_per_ohm_m_s": {"a": {"300 K": [0.11, 1.1, 7.1, 21], "600 K": [0.13, 0.61, 4.7, 18], "900 K": [0.59, 0.68, 3.0, 15]}, "b": {"300 K": [0.016, 0.16, 1.7, 26], "600 K": [0.045, 0.21, 2.2, 28], "900 K": [0.41, 0.5, 2.7, 30]}, "c": {"300 K": [0.047, 0.46, 3.7, 22], "600 K": [0.075, 0.34, 3.0, 22], "900 K": [0.52, 0.56, 2.5, 20]}}, "undoped_seebeck_coefficient_microvolt_per_K": {"300 K": 13, "600 K": -20, "900 K": -37}, "undoped_seebeck_coefficient_with_scattering_by_density_of_states_microvolt_per_K": {"300 K": 257, "600 K": 116, "900 K": 80}, "undoped_seebeck_coefficient_by_axis_microvolt_per_K": {"a": {"300 K": -79, "600 K": -52, "900 K": -37}, "b": {"300 K": 320, "600 K": -31, "900 K": -117}, "c": {"300 K": 40, "600 K": 36, "900 K": 26}}, "undoped_conductivity_over_relaxation_time_1e18_per_ohm_m_s": {"300 K": 0.0006, "600 K": 0.073, "900 K": 0.51}, "undoped_conductivity_over_relaxation_time_by_axis_1e18_per_ohm_m_s": {"a": {"300 K": 0.001, "600 K": 0.11, "900 K": 0.59}, "b": {"300 K": 0.00027, "600 K": 0.041, "900 K": 0.41}, "c": {"300 K": 0.00049, "600 K": 0.07, "900 K": 0.52}}, "undoped_carriers_of_each_sign_per_cm3": {"300 K": 4900000000000000.0, "600 K": 9.2e+17, "900 K": 8.8e+18}, "fermi_level_above_the_conduction_band_bottom_eV": {"300 K": [-0.06, 0.0, 0.1, 0.25], "600 K": [-0.18, -0.08, 0.05, 0.23], "900 K": [-0.22, -0.18, -0.03, 0.2]}, "conductivity_mass_in_electron_masses": {"300 K": [0.48, 0.5, 0.67, 1.2], "600 K": [0.73, 0.74, 0.86, 1.2], "900 K": [0.99, 0.99, 1.0, 1.3]}, "seebeck_mass_in_electron_masses": {"300 K": [0.58, 0.6, 0.83, 2.3], "600 K": [0.99, 1.0, 1.3, 2.3], "900 K": [1.5, 1.6, 1.7, 2.3]}, "highest_power_factor_over_relaxation_time_1e10_W_per_m_K2_s": {"300 K": 10, "600 K": 33, "900 K": 57}, "doping_at_that_power_factor_per_cm3": {"300 K": 1e+21, "600 K": 1e+21, "900 K": 1e+21}, "seebeck_coefficient_at_that_power_factor_microvolt_per_K": {"300 K": -67, "600 K": -121, "900 K": -162}, "with_a_coefficient_of_at_least_100_microvolt_per_K": {"highest_power_factor_over_relaxation_time_1e10_W_per_m_K2_s": {"300 K": 5.3}, "doping_at_that_power_factor_per_cm3": {"300 K": 1e+20}, "seebeck_coefficient_at_that_power_factor_microvolt_per_K": {"300 K": -100}}, "gap_of_these_bands_eV": 0.39}, "ground_state": {"method": "r²SCAN", "program": "dft", "energy_above_hull_meV_per_atom": 13, "magnetic_order": "none"}, "notes_on_the_results": {"notes": ["HSE06's levels were calculated at every k-point. A rough fit to them, from r²SCAN's bands, served only to choose the first of those k-points.", "The bands have a gap of 0.39 eV, against a gap of 0.11 eV in r²SCAN with spin–orbit coupling.", "The sums count the calculated bands' states within 1.2 eV of the band edges, with BoltzTraP2's limit on the Fermi function's argument (fd._FD_XMAX) set to 60. For the second set, our script finds the mean squared velocity at each energy in bins of 0.005 meV, on up to eight randomly shifted k-meshes.", "BoltzTraP2 interpolated the bands from 561 k-points that symmetry leaves distinct, and misses further points near the edges by about 1 meV. The crystal's lattice planes lie up to 15.4 Å apart, so each k-point near a band edge was put on a line of 16 across the zone, at right angles to those planes. As a check, the sums were repeated with lines of half as many, and with a Fourier series that is smoother from one line to the next, each time with other random shifts. That changes the given tables of Seebeck coefficients and conductivities by 3% or less, with a coefficient's size taken as at least 86 μV/K and at most 500.", "The undoped crystal's own electrons and holes change the coefficient by 10 μV/K or more up to 10¹⁹ per cm³ at 600 K and up to 10¹⁹ at 900 K, and the second set's often at heavier doping and lower temperature too. Those values hang on the gap, and on giving electrons and holes the same relaxation time.", "The undoped values hang on the gap, and the coefficient above all on the assumption that electrons and holes have the same relaxation time. At 600 and 900 K the two sets disagree even in its sign, so the bands alone don't settle it. At 300 K they hold only for a perfect crystal, since a real one's defects can outnumber so few carriers.", "The highest power factor is sought among the dopings of 10¹⁷ to 10²¹ per cm³ that give the coefficient the carriers' own sign, and leave the Fermi level within 0.5 eV of the gap. At 300, 600 and 900 K it is still rising at one of those limits. At 300 K its coefficient is under 100 μV/K in size, so the carriers' own conduction of heat would leave a poor thermoelectric.", "The remaining notes are on the crystal's structure and ground state.", "In r²SCAN, a gap as narrow as this crystal's is often half the real one, or less."]}, "run_times": {"this_property": ["r²SCAN+SOC single point with band energies, 8 runs (16 atoms, 80 k-points): from 16 s (bands at 4 k-points) to 55 s (bands at 106 k-points) on 16 vCPUs, summing to 3.9 min.", "Gaussian-process model of a hybrid's correction to the bands, 4 runs: 1 to 2 s each on 4 vCPUs (AMD EPYC), summing to 5 s.", "HSE06+SOC single point with band energies, 3 runs (16 atoms, 18 k-points, light settings): from 85 s (bands at 12 k-points) to 2.9 min (bands at 18 k-points) on 16 vCPUs, summing to 6.0 min.", "HSE06+SOC single point with band energies, 5 runs (16 atoms, 18 k-points, light settings): from 15 min to 30 min (both of those: bands at 134 k-points) on 16 vCPUs (Intel Xeon), summing to 2.0 h.", "BoltzTraP2, band interpolation and Boltzmann transport, 3 runs (16 atoms, 9 bands): from 30 s to 42 s (both of those: 561 irreducible k-points) on 4 vCPUs (Intel Xeon), summing to 1.8 min.", "Together these used 35 vCPU-hours."]}}